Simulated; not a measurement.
{"property": "hyperfine couplings of a paramagnetic defect, as ESR and ENDOR would see them", "host": "wurtzite GaN", "formula": "GaN", "defect": "Sn on a site of Ga next to an interstitial H", "symbol": "Sn_Ga–H_i", "charge": 1, "spin_S": "1/2", "method": "Every coupling is calculated by DFT, and not measured, in the plane-wave PAW program VASP 6.6.1 (a patched build), with the tensors as in Szász, Hornos, Marsman and Gali (Phys. Rev. B 88, 075202). Each is under its method's name: the screened hybrid HSE06; DD-PBE0, an unscreened hybrid with a share of 1/ε∞ = 0.184 of exact exchange (with ε∞ from r²SCAN in our DFT code); the meta-GGA r²SCAN; or the GGA PBEsol. With less exact exchange a trapped carrier tends to spread further. The cell has 156 sites, on r²SCAN's lattice from our DFT code, with one mean-value k-point, a cutoff of 405 eV and the PAW files Ga_d_GW, H, N and Sn_d_GW. The starting structure and the spin came from an earlier search over sites, shapes and spins, in r²SCAN and HSE06 in our DFT code. HSE06 relaxed it at that spin, aiming at forces under 0.05 eV/Å. Each method was then made self-consistent at that one structure and spin, from HSE06's orbitals. To show the one k-point's error, which is probably smaller in the hybrids, PBEsol was also run on a 2×2×2 Monkhorst–Pack mesh. The contact term includes VASP's perturbative term for the core's polarisation at N, which VASP finds with a GGA's potential in every method. It leaves out the frozen core's polarisation at Ga and Sn. The calculation is scalar-relativistic, with no spin–orbit coupling, and so has no g shift and no orbital term. It has no vibrations either. Nuclear spins, moments and abundances are from EasySpin's table, after Stone (IAEA INDC(NDS)-0658 and 0650).", "lab_check": "For nuclei other than transition-metal guests' own, the method passed its check against 73 measured couplings of 45 centres: HSE06's median error in a coupling's size was 7%, with 65 within 30%. DD-PBE0's was 7%, r²SCAN's 10% and PBEsol's 19%. HSE06's median error in 16 measured quadrupole couplings' sizes was 8%, and 58 of 71 centres had the point group of their source's model. Signs weren't checked, and many of the measured values were read from abstracts or from others' tables. Another 8 measured centres have no finished calculation.", "known_error": "In tests in HSE06 on a few centres, the largest coupling of the atom with the most spin changed by up to 7% in a cell twice as large (5 centres, in SiC, AlN, Si₃N₄ and HfO₂), by up to 3% with a higher cutoff and finer grids (9 centres), and by under 1% when relaxed further (10). In the first two of those tests, weaker couplings changed by up to 11% and 6%. All of those were at the Γ point. For five more centres in smaller cells of InGaZnO₄, In₂O₃ and ZnO, three of them at a mean-value point, the higher cutoff and finer grids changed none by over 4%. In narrower gaps the spin reaches further, and the errors are larger: for Se⁺ in Si, in PBEsol, 512 sites on a mesh changed the nearest Si's coupling by about 20%, and a weaker one by over a factor of two. Each PAW file was tested on a few small radicals or free ions, against all-electron X2C in PySCF in the same functional, with the coupling's operator by our own code. Each isotope below has VASP's error in a for the worst test with s-like spin, and for the worst with pure p or d spin, whose a comes from polarisation alone, where there was such a test. Those errors are percentages of the all-electron HSE06 value, and a positive one lies on the side away from zero. With p or d spin, much of r²SCAN's and PBEsol's difference from HSE06 in a is this error in the core's treatment, so b and the atoms' spins compare the functionals more fairly. The field gradients weren't tested in that way. Quadrupole couplings of B, Zn, Ga, Ge and In may be somewhat off. Searching 61 defects again, with three times the random moves, found a lower state at 7 of their 183 stable charges (4%).", "definitions": "Couplings are for H = S·A·I, with the state's whole spin S, and include the sign of the isotope's magnetic moment. The isotropic part a is the contact term. The axial part b is half of the dipolar principal value of largest size, so an axial tensor has a + 2b along its axis and a − b across it. At g = 2, 28.0 MHz splits a line by 1 mT. Vzz is the electric field gradient's principal value of largest size, and η is |Vxx − Vyy|/|Vzz|. In the methods other than HSE06, b and Vzz are from the principal values whose axes lie nearest to HSE06's. An atom's spin is the net spin, in electrons, of all the space that is nearer to it than to any other atom, so a vacancy's is shared among its neighbours. The parts by angular momentum are those within its PAW sphere, which misses much of a diffuse orbital and can take in some of a neighbour's. Places are in Å from the defect's middle. They and the axes are in the Cartesian frame of the primitive cell below. A small v is a vacancy.", "notes": ["In the search this charge was never the lowest, at any Fermi level in the gap, so it would be seen only out of equilibrium, as after light or irradiation."], "structure_in_HSE06": {"in_words": "One Sn lies on a 4-fold site of Ga, with 4 N at 2.07 to 2.54 Å. One H lies between the sites, with 1 N at 1.03 Å. Those two atoms are 3.57 Å apart.", "atoms_as_element_x_y_z_spin": ["Sn -1.45 0.84 0.61 0.39", "H 1.45 -0.84 -0.61 0.05", "N 0.61 -0.35 -0.26 0.10", "N -1.49 2.80 -0.07 0.10", "N -3.17 -0.11 -0.07 0.10", "N -1.50 0.87 2.69 0.13", "N 1.75 -2.89 -0.03 0.00", "N 3.38 -0.07 -0.04 0.00", "Ga 0.14 -0.08 -2.16 0.00", "Ga 1.84 0.90 0.64 0.01", "Ga 0.14 -2.04 0.64 0.01", "Ga 1.72 -2.86 -2.00 0.00", "Ga 3.34 -0.06 -2.00 0.00", "Ga 3.34 -1.93 0.61 0.00", "N 1.75 0.86 -2.67 0.00", "N 0.13 -1.94 -2.67 0.00"]}, "spin_on_all_atoms_by_element": {"HSE06": {"Ga": 0.06, "H": 0.05, "N": 0.5, "Sn": 0.39}, "DD-PBE0": {"Ga": 0.06, "H": 0.05, "N": 0.5, "Sn": 0.38}, "r²SCAN": {"Ga": 0.05, "H": 0.06, "N": 0.51, "Sn": 0.39}, "PBEsol": {"Ga": 0.07, "H": 0.05, "N": 0.52, "Sn": 0.35}, "PBEsol on the mesh": {"Ga": 0.07, "H": 0.05, "N": 0.52, "Sn": 0.35}}, "isotopes": {"¹¹⁹Sn": {"I": "1/2", "γ/2π_MHz/T": -15.966, "natural_abundance_percent": 8.59, "tests_on_radicals": {"with s-like spin": {"all_electron_a_in_HSE06_MHz": -4108, "VASP's_error_percent": {"HSE06": -2, "r²SCAN": -3, "PBEsol": 4}}, "with pure p spin": {"all_electron_a_in_HSE06_MHz": -1134, "VASP's_error_percent": {"HSE06": -9, "r²SCAN": -22, "PBEsol": 8}}, "VASP's_error_in_b_in_HSE06_percent": 0}}, "¹H": {"I": "1/2", "γ/2π_MHz/T": 42.577, "natural_abundance_percent": 99.9885, "tests_on_radicals": {"with s-like spin": {"all_electron_a_in_HSE06_MHz": 1440, "VASP's_error_percent": {"HSE06": 0, "r²SCAN": 1, "PBEsol": 0}}}}, "¹⁴N": {"I": "1", "γ/2π_MHz/T": 3.078, "Q_barn": 0.02044, "natural_abundance_percent": 99.632, "tests_on_radicals": {"with s-like spin": {"all_electron_a_in_HSE06_MHz": 127, "VASP's_error_percent": {"HSE06": 2, "r²SCAN": 13, "PBEsol": 5}}, "with pure p spin": {"all_electron_a_in_HSE06_MHz": 26.2, "VASP's_error_percent": {"HSE06": 6, "r²SCAN": 67, "PBEsol": 22}}, "VASP's_error_in_b_in_HSE06_percent": 3}}, "⁶⁹Ga": {"I": "3/2", "γ/2π_MHz/T": 10.248, "Q_barn": 0.171, "natural_abundance_percent": 60.108, "tests_on_radicals": {"with s-like spin": {"all_electron_a_in_HSE06_MHz": 1783, "VASP's_error_percent": {"HSE06": -1, "r²SCAN": -3, "PBEsol": 0}}, "with pure p spin": {"all_electron_a_in_HSE06_MHz": -310, "VASP's_error_percent": {"HSE06": 22, "r²SCAN": 31, "PBEsol": 5}}, "VASP's_error_in_b_in_HSE06_percent": -2}}}, "about_the_shells": "No symmetry was imposed on the runs. The approximate point group has those of the crystal's operations that keep the nearby atoms within 0.07 Å (0.2 Å in a flexible network, if its bonds match), and the main spins and their couplings within 15%, in HSE06 or on a mesh if one was run. Spins and tensors are averaged over it, since the supercell and its k-point often have less symmetry than the defect. Where they split like nuclei by more than that, the group found is too low. A shell is the nuclei of one element that lie about as far from the defect's middle and whose principal values match within about 5% of the largest, by symmetry or by chance. Its values are their mean, and its place, neighbours and axis are those of one of them. Only the defect's own atoms, those with the most spin and the most strongly coupled are given, and none that lies nearly as close to the defect's image in the next cell. The values are for one frozen structure, whose spin can be gathered on fewer atoms than ESR finds. A real centre that hops or tunnels between like distortions shows their average, and one on another of the host's sites may differ.", "approximate_point_group": "Cs", "shells": [{"nucleus": "¹¹⁹Sn", "count": 1, "role": "the defect's own and the one with the most spin in HSE06", "place_Å": "-1.45 0.84 0.61", "neighbours": "3 N at 2.07 to 2.08 Å", "spin_on_each_atom": {"HSE06": 0.393, "DD-PBE0": 0.384, "r²SCAN": 0.386, "PBEsol": 0.353, "PBEsol on the mesh": 0.353}, "spin_in_its_sphere_in_HSE06": {"s": 0.228, "p": 0.146, "d": 0.001, "f": 0.014}, "isotropic_a_MHz": {"HSE06": -10971, "DD-PBE0": -10772, "r²SCAN": -11559, "PBEsol": -10123, "PBEsol on the mesh": -10112}, "axial_b_MHz": {"HSE06": -300, "DD-PBE0": -291, "r²SCAN": -285, "PBEsol": -255, "PBEsol on the mesh": -255}, "principal_values_in_HSE06_MHz": [-11570, -10676, -10665], "axis_of_b_in_HSE06": "0.83 -0.48 -0.28"}, {"nucleus": "¹H", "count": 1, "role": "the defect's own", "place_Å": "1.45 -0.84 -0.61", "from_the_nearest_atom_with_the_most_spin_Å": 3.57, "neighbours": "1 N at 1.03 Å", "spin_on_each_atom": {"HSE06": 0.054, "DD-PBE0": 0.053, "r²SCAN": 0.056, "PBEsol": 0.051, "PBEsol on the mesh": 0.052}, "spin_in_its_sphere_in_HSE06": {"s": 0.033, "p": -0.001}, "isotropic_a_MHz": {"HSE06": 137, "DD-PBE0": 135, "r²SCAN": 144, "PBEsol": 122, "PBEsol on the mesh": 122}, "axial_b_MHz": {"HSE06": 3.07, "DD-PBE0": 3.1, "r²SCAN": 3.2, "PBEsol": 3.42, "PBEsol on the mesh": 3.41}, "principal_values_in_HSE06_MHz": [143, 134, 134], "axis_of_b_in_HSE06": "0.79 -0.45 -0.42"}, {"nucleus": "¹⁴N", "count": 1, "place_Å": "0.61 -0.35 -0.26", "from_the_nearest_atom_with_the_most_spin_Å": 2.54, "neighbours": "1 H at 1.03 Å and 3 Ga at 1.97 Å", "spin_on_each_atom": {"HSE06": 0.098, "DD-PBE0": 0.096, "r²SCAN": 0.095, "PBEsol": 0.094, "PBEsol on the mesh": 0.094}, "spin_in_its_sphere_in_HSE06": {"s": 0.034, "p": 0.029}, "isotropic_a_MHz": {"HSE06": 110, "DD-PBE0": 108, "r²SCAN": 110, "PBEsol": 98.6, "PBEsol on the mesh": 98.7}, "core's_part_of_a_in_HSE06_MHz": 0.49, "axial_b_MHz": {"HSE06": 1.62, "DD-PBE0": 1.65, "r²SCAN": 1.47, "PBEsol": 1.83, "PBEsol on the mesh": 1.82}, "principal_values_in_HSE06_MHz": [113, 108, 108], "axis_of_b_in_HSE06": "0.82 -0.47 -0.33", "quadrupole_coupling_eQVzz/h_MHz": {"HSE06": 1.62, "DD-PBE0": 1.6, "r²SCAN": 1.7, "PBEsol": 1.38, "PBEsol on the mesh": 1.39}, "η_in_HSE06": 0.07}, {"nucleus": "¹⁴N", "count": 1, "place_Å": "-1.50 0.87 2.69", "from_the_nearest_atom_with_the_most_spin_Å": 2.08, "neighbours": "3 Ga at 1.95 to 1.97 Å and 1 Sn at 2.08 Å", "spin_on_each_atom": {"HSE06": 0.126, "DD-PBE0": 0.126, "r²SCAN": 0.127, "PBEsol": 0.123, "PBEsol on the mesh": 0.124}, "spin_in_its_sphere_in_HSE06": {"s": 0.013, "p": 0.084}, "isotropic_a_MHz": {"HSE06": 35.8, "DD-PBE0": 35.2, "r²SCAN": 38.2, "PBEsol": 33.2, "PBEsol on the mesh": 32.9}, "core's_part_of_a_in_HSE06_MHz": -5.96, "axial_b_MHz": {"HSE06": 6.42, "DD-PBE0": 6.41, "r²SCAN": 6.48, "PBEsol": 5.98, "PBEsol on the mesh": 6.03}, "principal_values_in_HSE06_MHz": [48.6, 29.5, 29.3], "axis_of_b_in_HSE06": "-0.33 0.19 0.92", "quadrupole_coupling_eQVzz/h_MHz": {"HSE06": 0.55, "DD-PBE0": 0.53, "r²SCAN": 0.48, "PBEsol": 0.49, "PBEsol on the mesh": 0.49}, "η_in_HSE06": 0.34}, {"nucleus": "⁶⁹Ga", "count": 2, "place_Å": "-3.10 3.65 0.61", "from_the_nearest_atom_with_the_most_spin_Å": 3.27, "neighbours": "4 N at 1.93 to 1.95 Å", "spin_on_each_atom": {"HSE06": 0.007, "DD-PBE0": 0.007, "r²SCAN": 0.007, "PBEsol": 0.008, "PBEsol on the mesh": 0.008}, "spin_in_its_sphere_in_HSE06": {"s": 0.002, "p": 0.003, "d": 0.002}, "isotropic_a_MHz": {"HSE06": 31.9, "DD-PBE0": 33.8, "r²SCAN": 34.9, "PBEsol": 40.3, "PBEsol on the mesh": 42.6}, "axial_b_MHz": {"HSE06": 3.07, "DD-PBE0": 3.14, "r²SCAN": 3.19, "PBEsol": 3.2, "PBEsol on the mesh": 3.26}, "principal_values_in_HSE06_MHz": [38.1, 29.2, 28.4], "axis_of_b_in_HSE06": "0.87 -0.20 -0.45", "quadrupole_coupling_eQVzz/h_MHz": {"HSE06": 8.68, "DD-PBE0": 8.66, "r²SCAN": 8.45, "PBEsol": 8.5, "PBEsol on the mesh": 8.5}, "η_in_HSE06": 0.88}, {"nucleus": "¹⁴N", "count": 2, "place_Å": "-1.49 2.80 -0.07", "from_the_nearest_atom_with_the_most_spin_Å": 2.07, "neighbours": "3 Ga at 1.95 to 1.96 Å and 1 Sn at 2.07 Å", "spin_on_each_atom": {"HSE06": 0.099, "DD-PBE0": 0.099, "r²SCAN": 0.099, "PBEsol": 0.099, "PBEsol on the mesh": 0.099}, "spin_in_its_sphere_in_HSE06": {"s": 0.01, "p": 0.066}, "isotropic_a_MHz": {"HSE06": 27.5, "DD-PBE0": 27.2, "r²SCAN": 29.2, "PBEsol": 26.1, "PBEsol on the mesh": 26.5}, "core's_part_of_a_in_HSE06_MHz": -4.66, "axial_b_MHz": {"HSE06": 5.08, "DD-PBE0": 5.1, "r²SCAN": 5.1, "PBEsol": 4.85, "PBEsol on the mesh": 4.82}, "principal_values_in_HSE06_MHz": [37.7, 22.4, 22.4], "axis_of_b_in_HSE06": "-0.35 0.92 -0.18", "quadrupole_coupling_eQVzz/h_MHz": {"HSE06": 0.63, "DD-PBE0": 0.61, "r²SCAN": 0.57, "PBEsol": 0.55, "PBEsol on the mesh": 0.55}, "η_in_HSE06": 0.18}, {"nucleus": "⁶⁹Ga", "count": 1, "place_Å": "0.13 -0.08 3.23", "from_the_nearest_atom_with_the_most_spin_Å": 3.2, "neighbours": "4 N at 1.93 to 1.97 Å", "spin_on_each_atom": {"HSE06": 0.001, "DD-PBE0": 0.001, "r²SCAN": 0.0, "PBEsol": 0.002, "PBEsol on the mesh": 0.002}, "spin_in_its_sphere_in_HSE06": {"s": -0.001, "p": -0.002}, "isotropic_a_MHz": {"HSE06": -13.4, "DD-PBE0": -12.9, "r²SCAN": -12.3, "PBEsol": -12.1, "PBEsol on the mesh": -11.8}, "axial_b_MHz": {"HSE06": -0.68, "DD-PBE0": -0.63, "r²SCAN": -0.8, "PBEsol": -0.54, "PBEsol on the mesh": -0.53}, "principal_values_in_HSE06_MHz": [-14.7, -13.0, -12.3], "axis_of_b_in_HSE06": "0.84 -0.48 0.26", "quadrupole_coupling_eQVzz/h_MHz": {"HSE06": 7.15, "DD-PBE0": 7.1, "r²SCAN": 6.88, "PBEsol": 6.92, "PBEsol on the mesh": 6.89}, "η_in_HSE06": 0.88}, {"nucleus": "⁶⁹Ga", "count": 2, "place_Å": "0.15 3.64 0.61", "from_the_nearest_atom_with_the_most_spin_Å": 3.23, "neighbours": "4 N at 1.93 to 1.96 Å", "spin_on_each_atom": {"HSE06": 0.001, "DD-PBE0": 0.001, "r²SCAN": 0.0, "PBEsol": 0.002, "PBEsol on the mesh": 0.002}, "spin_in_its_sphere_in_HSE06": {"s": -0.001, "p": -0.001}, "isotropic_a_MHz": {"HSE06": -12.1, "DD-PBE0": -11.8, "r²SCAN": -11.3, "PBEsol": -11.2, "PBEsol on the mesh": -11.6}, "axial_b_MHz": {"HSE06": -0.45, "DD-PBE0": -0.42, "r²SCAN": -0.54, "PBEsol": -0.38, "PBEsol on the mesh": -0.37}, "principal_values_in_HSE06_MHz": [-13.0, -11.9, -11.4], "axis_of_b_in_HSE06": "0.79 0.40 0.47", "quadrupole_coupling_eQVzz/h_MHz": {"HSE06": -7.63, "DD-PBE0": -7.55, "r²SCAN": -7.37, "PBEsol": -7.24, "PBEsol on the mesh": -7.28}, "η_in_HSE06": 0.89}], "agreement_between_methods": {"about": "Each is against HSE06. The overlap is 1 − Σ|s − s′|/Σ(|s| + |s′|) over all atoms, and is 1 where their spins are the same. The counts and the mean are over the shells above that have a principal value of 5 MHz or more in HSE06, and the mean is of the changes' sizes, in the principal value whose axis lies nearest to that of HSE06's largest.", "DD-PBE0": {"overlap_of_the_atoms'_spins": 0.99, "shells_with_the_same_sign_of_a": "8 of 8", "same_strongest_shell": true, "mean_change_in_the_largest_principal_value_percent": 2}, "r²SCAN": {"overlap_of_the_atoms'_spins": 0.98, "shells_with_the_same_sign_of_a": "8 of 8", "same_strongest_shell": true, "mean_change_in_the_largest_principal_value_percent": 5}, "PBEsol": {"overlap_of_the_atoms'_spins": 0.95, "shells_with_the_same_sign_of_a": "8 of 8", "same_strongest_shell": true, "mean_change_in_the_largest_principal_value_percent": 10}}, "host_crystal": {"space_group": "P6_3mc", "primitive_cell_Å": ["3.1839 0.0000 0.0000", "-1.5920 2.7574 0.0000", "0.0000 0.0000 5.1846"], "supercell_matrix": [[3, -1, 1], [-2, -3, 2], [1, -2, -2]], "nearest_image_Å": 12.6}, "run_times": ["a rough start in PBEsol or PBEsol+U, an HSE06 relaxation, and the couplings in HSE06 and then in the three other methods, and in PBEsol on a mesh, in VASP (157 atoms): 20,006 s on 32 vCPUs (AMD EPYC)."]}